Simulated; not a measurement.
{"formula": "Mg5In2Sn", "space_group": "Immm", "property": "plasma frequency and Fermi velocity", "method": {"name": "r²SCAN", "program": "The DFT code and BoltzTraP2 26.3.1", "known_error": "In our tests on 28 metals, its plasma frequencies missed the measured ones by 13% in the median and were mostly too high, most of all in the magnets Fe and FeSn, at 1.7 and 2.6 times the measured."}, "notes": ["BoltzTraP2 interpolated the bands from 3736 irreducible k-points. The sums over the Fermi surface are at 300 K, without spin–orbit coupling. The plasma frequency is Drude's, unscreened. All electrons are taken to have one mean free path λ, which isn't calculated. Correlations that make electrons heavier are left out."], "structure": {"cell": {"a": 6.363, "b": 6.435, "c": 8.807}, "sites": [["Mg", "2a", 0, 0, 0], ["Mg", "8k", 0.25, 0.25, 0.25], ["In", "2c", 0.5, 0.5, 0], ["In", "2d", 0.5, 0, 0.5], ["Sn", "2b", 0, 0.5, 0.5]], "relaxed_in": "r²SCAN", "starting_structure": "a calculated one from the Alexandria database"}, "values": {"plasma_frequency_eV": 7.26, "rms_fermi_velocity_1e5_m_per_s": 11.2, "resistivity_times_mean_free_path_1e-16_ohm_m2": 10.9, "lowest_plasma_frequency_eV": 7.11, "highest_plasma_frequency_eV": 7.5, "resistivity_times_mean_free_path_along_best_axis_1e-16_ohm_m2": 10.5, "resistivity_times_mean_free_path_along_worst_axis_1e-16_ohm_m2": 11.1}, "ground_state": {"method": "r²SCAN", "program": "dft", "energy_above_hull_meV_per_atom": 59, "magnetic_order": "none"}, "notes_on_the_results": {"notes": ["The plasma frequency is 7.50 eV along b, 7.17 along a and 7.11 along c, with a root mean square of 7.26. On their own k-mesh, these sums have 0.36 states per eV and atom at the Fermi level.", "The resistivity times λ is 10.5 × 10⁻¹⁶ Ω m² along b, 10.9 along c and 11.1 along a, with a harmonic mean of 10.9."]}, "run_times": {"this_property": ["r²SCAN single point with band energies (8 atoms, 288 k-points, bands at 77 k-points): 14 s on 4 vCPUs (AMD EPYC).", "r²SCAN single point with band energies, 9 runs (8 atoms, 288 k-points): from 10 s (bands at 188 k-points) to 24 s (bands at 1,868 k-points) on 16 vCPUs (AMD EPYC), summing to 2.3 min.", "BoltzTraP2, band interpolation and Boltzmann transport, 4 runs (8 atoms, 7 bands): from 14 s (188 irreducible k-points) to 21 s (1,331 irreducible k-points) on 4 vCPUs (AMD EPYC), summing to 66 s.", "BoltzTraP2, band interpolation and Boltzmann transport (8 atoms, 7 bands, 3,736 irreducible k-points): 81 s on 32 vCPUs (AMD EPYC).", "Together these used 86 vCPU-minutes."]}}